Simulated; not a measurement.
{"formula": "Fe5Si3", "space_group": "P6_3/mcm", "property": "magnetocrystalline anisotropy and orbital moments", "method": {"name": "r²SCAN with spin–orbit coupling, in the projected form, by second variation, summed by tetrahedra, without the spins' canting", "program": "dft", "known_error": "On 20 ferromagnetic metals in our tests, given their measured structures and orders, it had the measured easy direction for 16 and the anisotropy constant within a factor of two for 10, but another order can reverse its sign. r²SCAN has no unique form for spins that can tilt. On 60 random magnets with small cells, in the DFT code but with smearing, older PAW data and coarser k-meshes, the spin–orbit part in its multicollinear form, which we trust less, differed from the projected form's by a median of 21%, and had the other sign for 6."}, "notes": ["The anisotropy is for 0 K, and includes the dipolar energy. We haven't tested the orbital moments against measurements.", "The remaining notes are on the crystal's structure and ground state.", "r²SCAN can give a metal moments that are too large, or that the real one lacks, and can choose the wrong order."], "caution": "The crystal's structure or ground state is in some doubt; see the notes after the results.", "structure": {"cell": {"a": 6.72, "c": 4.67}, "sites": [["Fe", "4d", "1/3", "2/3", 0], ["Fe", "6g", 0.2345, 0, 0.25], ["Si", "6g", 0.6012, 0, 0.25]], "relaxed_in": "r²SCAN", "starting_structure": "a measured one from the Crystallography Open Database"}, "values": {"anisotropy_constant_MJ_per_m3": 0.14, "anisotropy_energy_meV_per_magnetic_atom": 0.016, "easy_axis": "b", "hard_axis": "c", "direction_is_clear_of_the_k_point_error": true, "orbital_moments_μB": {"spins along b": {"Fe1": 0.039, "Fe2": 0.059}, "spins along [210]": {"Fe1": 0.038, "Fe2": 0.061}}}, "ground_state": {"method": "r²SCAN", "program": "dft", "energy_above_hull_meV_per_atom": null, "magnetic_order": "antiferromagnetic"}, "notes_on_the_results": {"notes": ["In the calculated order, spins are parallel out to 2.82 Å, and opposed in 1/3 of the Fe1–Fe2 pairs at 2.88 Å and in 2/3 of the Fe1–Fe1 pairs at 3.88 Å. An element's sites are numbered as they come in the structure. The real crystal's pattern can be another.", "Spin–orbit coupling is added to the collinear state by second variation. In r²SCAN the spin moments within atomic spheres are Fe1 ±1.69; Fe2 ±2.45 and ±2.16; Si ±0.11 and ±0.03 μB.", "The easiest direction is b. Spins along [210] cost 0.0156 meV per magnetic atom more, and along c, the hardest, 0.0261. The barrier between the first two is K = 0.137 MJ/m³, to within about 0.013 from the k-points and how they are summed. The order has less symmetry than the crystal, and this is for the domain whose spins are reversed by the shortest step along [110] and kept by that along b.", "In meV per magnetic atom, the energy along [210] less that along b is made of −0.050 from spin–orbit coupling in second variation with smearing, −0.003 from removing the smearing and +0.069 from the dipolar fields between the atoms (without a sample's shape). Half the change in each element's spin–orbit energy is Fe −0.050, Si +0.000. That splits what two elements cause together equally between them, and would add up to the first part if second order were exact.", "Orbital moments are means over a site's atoms, projected on orthogonalised (Löwdin) atomic orbitals, in second variation, and positive where parallel to the atom's spin.", "The dipolar part is summed over the spin density of the run without spin–orbit coupling. It leaves out each atom's field on itself, taking an atom to be all the points that lie nearest to it. With touching spheres as the atoms, it would be +0.068 meV per magnetic atom, in place of +0.069.", "In its projected form, r²SCAN sees the spin density only along the direction that is being tested, so a tilt of the spins away from that direction has no exchange field. Symmetry lets the spins cant when they lie along some of these directions. The projected form leaves out the energy of that canting, which can exceed the whole anisotropy, and reverse its sign.", "The finest k-mesh has 960 points. The directions' energies are summed on it by tetrahedra, which have no smearing but converge more slowly with the k-mesh. The density, the spin and orbital moments and the elements' shares have a Gaussian smearing of 0.1 eV. The PAW data and the cutoff, of 561 eV, are the defaults of the DFT code.", "The remaining notes are on the crystal's structure and ground state.", "In its magnetic order, a distortion strains the crystal by up to 1.2% and shifts atoms by up to 0.09 Å, which is averaged out in the structure that is given."]}, "run_times": {"this_property": ["r²SCAN single point (32 atoms, 120 k-points, spin-polarised): 35 s on 16 vCPUs (Intel Xeon).", "NumPy and SciPy, dipolar sum over the spin density: 12 s on 16 vCPUs (Intel Xeon).", "r²SCAN single point with force-theorem magnetic anisotropy, continued from the converged state (32 atoms, 120 k-points, 960-point k-mesh for the non-self-consistent bands, spin-polarised): 8.4 min on 16 vCPUs (Intel Xeon).", "Together these used 2.5 vCPU-hours."]}}